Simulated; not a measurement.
{"formula": "Sc2RuIn", "space_group": "P4/mmm", "property": "surface energy and work function", "of": {"face": "(1 0 0)", "termination": "half a plane of Sc, with RuIn at 1.65 Å beneath it as cut"}, "method": {"name": "r²SCAN on a slab", "program": "dft", "known_error": "In our r²SCAN tests, work functions were 0.2 eV too low on average and up to 0.7 (37 faces of 16 crystals), and five elements' mean surface energies within 21% of measurement; compounds' are untested."}, "notes": ["The surface stress is rough: in our test on one face of a metal, it went from 0.8 to 1.9 N/m with the mesh and the thickness.", "The cut leaves half of one plane on each side, and a face that ends in a whole plane can have very different values.", "The cut breaks 17.1 Sc–In (3.10 Å), 17.1 Sc–Ru (2.78 Å), 12.8 Sc–Sc (3.01 to 3.30 Å) and 4.3 In–In (3.30 Å) bonds per nm², for the two new faces together.", "The slab is bare and stoichiometric. A learned potential (PET-OMat) chose its cut and starting positions, from which r²SCAN relaxed it. A reconstruction may have been missed, and no other thickness was tried."], "structure": {"cell": {"a": 3.297, "c": 7.112}, "sites": [["Sc", "2g", 0, 0, 0.2118], ["Ru", "1c", 0.5, 0.5, 0], ["In", "1d", 0.5, 0.5, 0.5]], "relaxed_in": "r²SCAN", "starting_structure": "a measured one from the Crystallography Open Database", "slab": {"atoms": 40, "thickness_A": 16.5, "surface_cell": {"a": 3.3, "b": 14.22, "gamma": 90.0}}}, "values": {"surface_energy_J_per_m2": 1.88, "work_function_eV": 3.04, "tensile_surface_stress_averaged_over_directions_N_per_m": 1.3, "outer_atoms_move_out_from_slab_middle_A": {"Sc": -0.19}}, "ground_state": {"method": "r²SCAN", "program": "dft", "energy_above_hull_meV_per_atom": 0, "magnetic_order": "none"}, "notes_on_the_results": {"notes": ["Another cut of this face gives 1.86 J/m², as the mean of its two sides."]}, "run_times": {"this_property": ["The learned potential PET-OMat, first guess at the structure, which DFT may not use (4 atoms): 11 s on 4 vCPUs (AMD EPYC).", "The learned potential PET-OMat, screening and relaxations of candidate slabs, 3 runs (at most 112 atoms): from 24 s (1 face) to 89 s (14 faces) on 16 vCPUs, summing to 2.4 min.", "r²SCAN relaxation in a fixed cell (8 atoms, 121 k-points, cell with vacuum, 4 steps): 23 s on 4 vCPUs (AMD EPYC).", "r²SCAN relaxation in a fixed cell, 5 runs (cell with vacuum): from 31 s (20 atoms, 66 k-points, 4 steps) to 85 s (40 atoms, 33 k-points, 7 steps) on 16 vCPUs (AMD EPYC), summing to 4.9 min.", "r²SCAN single point, 6 runs: from 12 s (4 atoms, 2,890 k-points) to 50 s (8 atoms, 1,496 k-points) on 4 vCPUs (AMD EPYC), summing to 2.9 min.", "r²SCAN single point, 6 runs: from 15 s (8 atoms, 1,386 k-points) to 70 s (40 atoms, 68 k-points, cell with vacuum) on 16 vCPUs (AMD EPYC), summing to 4.6 min.", "Together these used 3.4 vCPU-hours.", "These runs were for 6 cuts of its faces together."]}}